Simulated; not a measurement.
{"formula": "BaCu3Mn4O12", "space_group": "Im-3", "property": "magnetic ground state among collinear orders", "method": {"name": "r²SCAN+U (U = 1.7 eV on Mn)", "program": "dft", "known_error": "On oxides and halides with a U in our tests, it told rightly whether a magnet has a net moment or is an antiferromagnet in 158 of 184, missed measured ordered moments by 0.3 μB on average, and gave an order to 10 of 11 that really have none. Its competing phases and elements may have used any of our builds. Put on one zero, their energies agreed within 0.13 meV per atom in nine of ten, but about one magnetic run in fifty ended in another state."}, "notes": ["The moments are spins alone, and a site's is that within a sphere whose radius is about 0.4 of its atom's shortest bond.", "r²SCAN binds monovalent Cu in oxides too weakly against divalent Cu and the metal, by about 0.1 eV for each Cu atom in our test against measurement. So it makes Cu₂O unstable against CuO and Cu, though the real one is stable."], "caution": "Some of these results are doubtful; see the notes after them.", "structure": {"cell": {"a": 7.37}, "sites": [["Ba", "2a", 0, 0, 0], ["Cu", "6b", 0, 0.5, 0.5], ["Mn", "8c", 0.25, 0.25, 0.25], ["O", "24g", 0, 0.1814, 0.3153]], "relaxed_in": "r²SCAN+U (U = 1.7 eV on Mn)", "starting_structure": "a calculated one from the Alexandria database"}, "values": {"magnetic_order": "antiferromagnetic", "kind_of_order_is_decided_in_this_method": true, "net_moment_μB_per_formula_unit": 0.0, "site_moments_μB": {"Cu": [0.65, -0.65, 0.02, -0.02], "Mn": [3.01, -3.01], "O": [0.07, -0.07]}, "list_of_orders": [{"order": "parallel spins", "energy_meV_per_magnetic_atom": 0}, {"order": "the ground state's order (spins opposed in 1/3 of the Mn–Mn pairs at 3.69 Å and 2/3 at 5.22 Å)", "energy_meV_per_magnetic_atom": 29}, {"order": "spins opposed in 1/3 of the Mn–Mn pairs at 3.69 Å and half at 5.22 Å", "energy_meV_per_magnetic_atom": 49}, {"order": "spins opposed in 1/3 of the Mn–Mn pairs at 3.69 Å and half at 5.22 Å (0.4 μB on only 2/3 of the Cu)", "energy_meV_per_magnetic_atom": 60}, {"order": "spins opposed in all of the Mn–Mn pairs at 3.69 Å and none at 5.22 Å (0.5 μB on Cu)", "energy_meV_per_magnetic_atom": 109}]}, "ground_state": {"method": "r²SCAN+U", "program": "dft", "energy_above_hull_meV_per_atom": 94}, "notes_on_the_results": {"notes": ["By their coarse meshes of k-points, the list's energies can be several meV off.", "Spins are opposed in half of the Cu–Mn pairs at 3.19 Å and in 1/3 of the Mn–Mn pairs at 3.68 Å. The spins form (100) layers 1.8 Å apart, two up and two down.", "This is the lowest state found from ten collinear starts. The list's distances and energies, per magnetic atom, are from rougher runs with fewer k-points, on the structure relaxed from parallel spins. With the two compared states relaxed and with the full k-points, this state lies 18.4 meV per magnetic atom below parallel spins. The list leaves out further states, from +75 up. The atoms that count as magnetic here are 1/3 of the Cu and all of the Mn.", "In its magnetic order, a distortion strains the crystal by up to 2.2% and shifts atoms by up to 0.04 Å, which is averaged out in the structure that is given. Before that averaging, 2/3 of Cu has 8 O (4 at 1.88 and 4 at 2.74 Å) and 1/3 has 8 O (4 at 1.97, 2 at 2.65 and 2 at 2.66 Å); Mn has 6 O at 1.91 to 2.00 Å.", "The electrons with a U may settle in several states, and this is the lowest that a search found in this cell.", "The crystal comes out as a metal with its U, which suits insulators: a U favours moments, and an order of charges or orbitals that would open a gap can be missed."]}}